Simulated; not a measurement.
{"formula": "BaCaZnO3", "space_group": "Cmcm", "property": "band gap", "method": {"name": "HSE06, without phonons or spin–orbit coupling, but for the values that name the coupling", "program": "dft", "known_error": "In our tests on crystals other than halides to which it gave 4 to 6 eV, HSE06 missed 14 measured band gaps by 0.4 eV on average, nearly always too narrow, and 28 edges of absorption by as much, either way."}, "structure": {"cell": {"a": 3.517, "b": 11.813, "c": 9.103}, "sites": [["Ba", "4c", 0, 0.254, 0.25], ["Ca", "4a", 0, 0, 0], ["Zn", "4c", 0, 0.5268, 0.25], ["O", "4c", 0, 0.9373, 0.25], ["O", "8f", 0, 0.3779, 0.5789]], "relaxed_in": "r²SCAN", "starting_structure": "a calculated one from the Alexandria database"}, "values": {"band_gap_eV": 4.36, "gap_type": "direct", "valence_top_at": "Γ", "conduction_bottom_at": "Γ", "least_direct_gap_eV": 4.36, "band_gap_with_spin_orbit_eV": 4.36}, "ground_state": {"method": "r²SCAN", "program": "dft", "energy_above_hull_meV_per_atom": 86, "band_gap_eV": 3.36, "magnetic_order": "none"}, "notes_on_the_results": {"notes": ["Spin–orbit coupling doesn't change the gap in r²SCAN on this structure, and so is taken not to change HSE06's."]}, "run_times": {"this_property": ["HSE06 single point with band energies (12 atoms, 24 k-points, bands at 4 k-points): 15 s on 16 vCPUs (AMD EPYC).", "r²SCAN+SOC single point with band energies (12 atoms, 81 k-points, with a search for the band edges over many further k-points): 12 s on 16 vCPUs (AMD EPYC).", "Together these used 7.2 vCPU-minutes.", "Of these, the runs added for a study of the band edges with spin–orbit coupling (methods run: r²SCAN+SOC) used 3.2 vCPU-minutes.", "A calculation may also rest on runs that weren't added for it."]}}